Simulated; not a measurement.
{"formula": "Sc4Ru2CuZn", "space_group": "R-3m", "property": "relaxed structure and formation energy", "method": {"name": "r²SCAN", "program": "dft", "known_error": "On alloys and other crystals with few anions or none in our tests, it missed measured formation enthalpies by 0.05 eV per atom and volumes by 1.5% on average. Its competing phases and elements may have used any of our builds. Put on one zero, their energies agreed within 0.13 meV per atom in nine of ten, but about one magnetic run in fifty ended in another state."}, "notes": ["A learned potential took the relaxation's first steps, and DFT finished it. No distortion of lower symmetry was looked for, except any that an order of spins or orbitals brings, so the crystal may be unstable against one.", "The hull is built from a list of measured and predicted phases of these elements, in the same method. Most of those were relaxed by a learned potential and then loosely by DFT, which in a few left the potential's cell as it was.", "In our tests the cohesive energies of 22 transition metals missed by 0.4 eV per atom on average, and a compound carries its elements' errors in proportion.", "The states at the Fermi level are averaged over about 0.1 eV.", "A label such as Sc1 counts that element's sites, in the structure's order.", "The formation energy is relative to hcp Sc (ferromagnetic in r²SCAN, unlike the real metal; the moments lower that metal by about 40 meV per Sc atom), hcp Ru, fcc Cu and hcp Zn.", "Our list of phases has no other structure of this formula, so none was compared."], "structure": {"cell": {"a": 4.568, "c": 22.398}, "sites": [["Sc", "6c", 0, 0, 0.1234], ["Sc", "6c", 0, 0, 0.3736], ["Ru", "6c", 0, 0, 0.2495], ["Cu", "3a", 0, 0, 0], ["Zn", "3b", 0, 0, 0.5]], "relaxed_in": "r²SCAN", "before_relaxation": {"source": "a calculated one from the Alexandria database", "space_group": "R-3m", "cell": {"a": 4.612, "c": 22.445}, "sites": [["Sc", "6c", 0, 0, 0.1236], ["Sc", "6c", 0, 0, 0.3733], ["Ru", "6c", 0, 0, 0.2494], ["Cu", "3a", 0, 0, 0], ["Zn", "3b", 0, 0, 0.5]]}}, "values": {"formation_energy_eV_per_atom": -0.494, "energy_above_hull_meV_per_atom": 31, "cohesive_energy_eV_per_atom": 4.75, "band_gap_eV": 0.0, "states_at_fermi_level_per_eV_per_atom": 0.58, "unenhanced_sommerfeld_coefficient_mJ_per_K2_per_mol_of_atoms": 1.36, "density_g_per_cm3": 6.29, "volume_Å3_per_atom": 16.86, "magnetic_order": "none", "dimensions_of_bonding": 3, "is_polar": false, "nearest_neighbours_Å": {"Sc–Cu": 2.76, "Sc–Ru": 2.78, "Sc–Zn": 2.81}, "neighbours": {"Sc1": "1 Cu at 2.76 Å, 4 Ru (3 at 2.78 and 1 at 2.82 Å), 3 Zn at 2.81 Å and 6 Sc (3 at 3.23 and 3 at 3.27 Å)", "Sc2": "4 Ru (1 at 2.78 and 3 at 2.81 Å), 3 Cu at 2.79 Å, 1 Zn at 2.83 Å and 6 Sc (3 at 3.20 and 3 at 3.23 Å)", "Ru": "8 Sc (4 at 2.78, 3 at 2.81 and 1 at 2.82 Å), 3 Zn at 3.22 Å and 3 Cu at 3.24 Å", "Cu": "8 Sc (2 at 2.76 and 6 at 2.79 Å) and 6 Ru at 3.24 Å", "Zn": "8 Sc (6 at 2.81 and 2 at 2.83 Å) and 6 Ru at 3.22 Å"}, "lowest_mixture_of_other_formulas": [{"formula": "Sc2RuCu", "space_group": "P4/mmm", "share_of_atoms": 0.5, "formation_energy_eV_per_atom": -0.488, "structure_is_from": "OQMD"}, {"formula": "Sc2RuZn", "space_group": "P4/mmm", "share_of_atoms": 0.5, "formation_energy_eV_per_atom": -0.561, "structure_is_by_analogy": true}], "energy_above_that_mixture_meV_per_atom": 31}, "notes_on_the_results": {"notes": ["No lower state came from starting with parallel or opposed spins."]}, "run_times": {"relaxation_and_ground_state": ["The learned potential PET-MAD, first guess at the structure, which DFT may not use (8 atoms): 13 s on 4 vCPUs (AMD EPYC).", "r²SCAN single point, 11 runs: from 9 s (8 atoms, 64 k-points, spin-polarised) to 29 s (16 atoms, 128 k-points, spin-polarised, light settings) on 4 vCPUs (AMD EPYC), summing to 3.0 min.", "r²SCAN relaxation (8 atoms, 256 k-points, 6 steps): 21 s on 4 vCPUs (AMD EPYC).", "r²SCAN single point with band energies (8 atoms, 392 k-points, bands at 180 k-points): 10 s on 16 vCPUs (AMD EPYC).", "Together these used 17 vCPU-minutes."]}}